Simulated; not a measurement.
{"formula": "Ba8Sb4OF2", "space_group": "I4/mmm", "property": "orbital make-up of the electronic states", "method": {"name": "r²SCAN+rVV10, with Löwdin's projections of the states", "program": "our DFT code", "known_error": "In our tests on 61 crystals, our DFT code and VASP agreed within 0.05 eV on a centre and 1 point on a share nine times in ten, but another choice of orbitals often changes a share by 10 to 60% of itself, and typically moves a centre by 0.1 eV, or by 0.3 for an early metal's d and 0.7 for a metal's p."}, "notes": ["Our DFT code projects the states on free atoms' orbitals, made orthogonal by Löwdin's method, and our own script averages over energy, so counts and shares are approximate.", "A shell's centre is the mean energy of the middle 80% of its filled states, over all its element's atoms, and its marks are the means around their 10% and 90% points. Its count includes its share of the bonds, so a formally empty shell has one too.", "What a shell has below the lowest energy that is counted, as in the 2s bands of N, O and F, is left out, so its count can be short.", "Energies are from the valence-band top, and states are counted down to −12 eV, or −17 for Ba 5p and Sb 5s. A shell may have gaps between its marks, so its centre is a mean and needn't be a level. Weight in a distant band can pull a mark far out, and the centre too.", "The shares of the highest filled and the lowest empty state are means over any states that are degenerate with them. Those within 0.3 eV can differ, since a flatter band nearby can outweigh that state.", "The rest of the states lies in shells that aren't named, such as most elements' outer s, or in no orbital, as between the atoms. Most metals' empty p shells aren't projected on, so their neighbours' counts and shares take in part of that weight.", "The empty d shell of Ba is projected on for the shares, and not for the counts.", "The d shell of Ba is wide enough to take in part of the neighbours' states, so its weight in the filled states can be too high.", "These states are calculated without spin–orbit coupling, which would split Ba 5p and Sb 5p.", "The remaining notes are on the crystal's structure and ground state.", "Without spin–orbit coupling, a narrow gap in r²SCAN+rVV10 of a compound of Sb, Te, Hg or Tl can be too wide as well as too narrow.", "With spin–orbit coupling a gap in r²SCAN+rVV10 is usually too narrow, so it needn't be nearer the real one than the gap without."], "values": {"filled_shells": {"Ba 5p": {"electrons_per_atom": 6.0, "centre_eV": -13.54, "lower_mark_eV": -14.1, "upper_mark_eV": -12.7}, "Sb 5s": {"electrons_per_atom": 1.8, "centre_eV": -7.8, "lower_mark_eV": -8.0, "upper_mark_eV": -7.6}, "Sb 5p": {"electrons_per_atom": 4.9, "centre_eV": -0.95, "lower_mark_eV": -1.6, "upper_mark_eV": -0.5}, "O 2p": {"electrons_per_atom": 5.3, "centre_eV": -2.73, "lower_mark_eV": -3.3, "upper_mark_eV": -1.8}, "F 2p": {"electrons_per_atom": 5.7, "centre_eV": -6.62, "lower_mark_eV": -6.9, "upper_mark_eV": -6.3}}, "shares_within_0.3_eV_of_the_valence_band_top_percent": {"Sb 5p": 83, "Ba 5d": 13, "the rest": 4}, "shares_within_0.3_eV_of_the_conduction_band_bottom_percent": {"Ba 5d": 97, "Sb 5p": 1, "the rest": 1}, "shares_of_the_highest_filled_state_percent": {"Sb 5p": 94, "Ba 5d": 2, "the rest": 4}, "shares_of_the_lowest_empty_state_percent": {"Ba 5d": 100}}, "structure": {"cell": {"a": 5.191, "c": 37.855}, "sites": [["Ba", "4c", 0, 0.5, 0], ["Ba", "4d", 0, 0.5, 0.25], ["Ba", "4e", 0, 0, 0.0841], ["Ba", "4e", 0, 0, 0.3411], ["Sb", "4e", 0, 0, 0.179], ["Sb", "4e", 0, 0, 0.4333], ["O", "2a", 0, 0, 0], ["F", "4e", 0, 0, 0.2718]], "relaxed_in": "r²SCAN+rVV10", "starting_structure": "a calculated one, made by putting other elements into a structure from the Materials Project or the Crystallography Open Database and relaxing it with the learned potential PET-OMat"}, "ground_state": {"method": "r²SCAN+rVV10", "program": "our DFT code", "energy_above_hull_meV_per_atom": 7, "magnetic_order": "none"}, "notes_on_the_results": {"notes": ["The highest energy at which Ba 5p holds most of the states is −12.25 eV, and the next band begins 4.00 eV above that."]}, "run_times": {"this_property": ["Our DFT code, r²SCAN+rVV10 single point with density of states, 2 runs (15 atoms, 6×6×6 k-mesh, 11×11×11 k-mesh for the density of states): 60 to 77 s each on 16 vCPUs (AMD EPYC).", "Of these, the runs added for the analysis of the shells (methods run: r²SCAN+rVV10) used 21 vCPU-minutes.", "Of these, the runs added for the analysis of the band edges (methods run: r²SCAN+rVV10) used 16 vCPU-minutes.", "A calculation may also rest on runs that weren't added for it."]}}